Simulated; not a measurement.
{"formula": "AgAs", "space_group": "P2_12_12_1", "property": "Bader charges", "method": {"name": "r²SCAN, with Bader's analysis of the density", "program": "our DFT code", "known_error": "In our tests on over 100 crystals, our DFT code's and VASP's mean charges of an element differed by 0.01 e in the median, and by about 0.3 e at most, in perchlorates, where our DFT code's match a calculation with all the electrons."}, "notes": ["A Bader charge is not an oxidation state: in a salt it's usually smaller, and in an alloy it also counts how the atoms share the space.", "Our own script averages the atoms' charges, and gives any maximum of the density on a bond between two like atoms of a non-metal or metalloid to those atoms.", "Electrons between the atoms, as in an electride, count as an atom's unless the density has a maximum there."], "values": {"mean_charges_e": {"Ag": 0.13, "As": -0.13}, "mean_basin_volumes_Å3": {"Ag": 18.9, "As": 22.1}}, "structure": {"cell": {"a": 4.69, "b": 7.582, "c": 9.218}, "sites": [["Ag", "4a", 0.1532, 0.0325, 0.3093], ["Ag", "4a", 0.1487, 0.8138, 0.0755], ["As", "4a", 0.0078, 0.2599, 0.8288], ["As", "4a", 0.2445, 0.5497, 0.5079]], "relaxed_in": "r²SCAN", "starting_structure": "a calculated one from the Alexandria database"}, "ground_state": {"method": "r²SCAN", "program": "our DFT code", "energy_above_hull_meV_per_atom": 89, "magnetic_order": "none"}, "run_times": {"this_property": ["Our DFT code, r²SCAN single point with Bader charges (16 atoms, 280 k-points): 49 s on 16 vCPUs (Intel Xeon)."]}}